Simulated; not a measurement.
{"formula": "BaCaMgSbP", "space_group": "Cmc2_1", "property": "point defect", "of": {"defect": "La on Ca's site"}, "method": {"name": "HSE06 supercell at one k-point, with the atoms held where r²SCAN+rVV10 left them after a search in PBEsol, and corrected for its size", "program": "VASP 6.6.1, with our DFT code for the band gap and the permittivities, and pydefect 0.10.1 for the correction"}, "notes": ["Charges from +1 to −1 were calculated, in a supercell of 50 atoms whose images lie 11.8 Å apart. There, at one mean-value k-point, away from Γ, VASP relaxed ten defect structures with PBEsol, and then, with r²SCAN+rVV10, the best at each charge that the defect held. A relaxation stops, often at its first step in the second functional, once it is predicted to gain under 4 meV more in the first or 8 meV in the second, and that gain is counted. One that runs out of steps may have up to 50 meV left. The size correction (after Kumagai and Oba) uses a static permittivity of 13.8 to 16.6 by axis.", "Only the nearest neighbours are listed, so longer bonds may be left out.", "A shallow level's depth isn't the hybrid's own, since the model takes its mass and permittivity from the study in r²SCAN.", "The remaining notes are on the crystal's structure and ground state.", "Without spin–orbit coupling, a narrow gap in r²SCAN+rVV10 of a compound of Sb, Te, Hg or Tl can be too wide as well as too narrow."], "caution": "Some of these results are doubtful; see the notes after them.", "values": {"host_band_gap_eV": 1.3, "stable_charges": [1, 0], "transition_levels": [{"charges": "+1/0", "above_valence_band_eV": 1.28, "below_conduction_band_eV": 0.02, "kind": "shallow donor"}]}, "structure": {"cell": {"a": 4.514, "b": 17.364, "c": 7.668}, "sites": [["Ba", "4a", 0, 0.2166, 0], ["Ca", "4a", 0, 0.0333, 0.3654], ["Mg", "4a", 0, 0.4073, 0.1951], ["Sb", "4a", 0, 0.4344, 0.5741], ["P", "4a", 0, 0.1574, 0.6087]], "relaxed_in": "r²SCAN+rVV10", "starting_structure": "a calculated one from the Open Quantum Materials Database"}, "ground_state": {"method": "r²SCAN+rVV10", "program": "our DFT code", "energy_above_hull_meV_per_atom": 21, "magnetic_order": "none"}, "notes_on_the_results": {"notes": ["VASP then ran HSE06 on two of the defect's structures and on the perfect cell, with the atoms held. Those are the states that were stable in r²SCAN or might become so, with any other spin that lay lowest in PBEsol but that neither of the two could hold, and the hybrid hasn't tested any other charge. The valence-band top is the perfect cell's highest level, moved by r²SCAN's step from its k-point to the true top, and the gap of 1.3 eV is HSE06's by our DFT code. These values leave out spin–orbit coupling, which narrows the ground state's gap by 0.08 eV.", "As the Fermi level rises through the gap, the defect's charge goes from +1 to 0. (+1/0) is shallow: no deeper state of its electron was found, and a hydrogen-like model with a calculated band mass of 0.35 free-electron masses binds it by roughly 0.02 eV. No negative state was found to be stable in the gap.", "Counting from the valence-band top, the study from r²SCAN+rVV10's energies, in the same gap, has (+1/0) shallow, about 0.02 eV from the conduction-band bottom by a hydrogen-like model.", "At a charge of +1, it has 1 P at 2.85 Å, 4 Sb at 3.23 to 3.26 Å and 2 Mg at 3.42 Å, where Ca had 1 P at 2.85 Å, 4 Sb at 3.22 to 3.26 Å and 2 Mg at 3.40 Å.", "Where La has a partly filled d or f shell, its levels are less sure, since its structures and spins come from semilocal functionals, and a hybrid too can misplace such a shell. At a charge of −1 the extra electrons spread widely from each of the search's usual starting structures that settled in PBEsol, whose conduction band lies too low. So four distorted starting structures were relaxed again at a k-point where that band lies 0.14 eV higher. None gave a settled structure with those electrons localised in the gap. A DX centre isn't ruled out."], "on_the_method": {"known_error": "Twenty donors' levels were 0.13 eV from measured ones on average, but the eight deeper than 0.1 eV were 0.3 off and the worst 1.2."}}, "run_times": {"this_property": ["Our DFT code, r²SCAN single point, 2 runs (10 atoms): 9 s (36 k-points) and 18 s (160 k-points) on 4 vCPUs (AMD EPYC).", "Our DFT code, r²SCAN single point with band energies, 2 runs (10 atoms, 36 k-points): 15 s (bands at 17 k-points) and 26 s (bands at 62 k-points) on 4 vCPUs (AMD EPYC).", "Our DFT code, HSE06 single point with band energies (10 atoms, 48 k-points, bands at 1 k-point): 1.9 min on 16 vCPUs (Intel Xeon).", "Our DFT code, r²SCAN single point with band energies (10 atoms, 80 k-points, bands at 4 k-points): 23 s on 4 vCPUs (Intel Xeon).", "Our DFT code, r²SCAN DFPT Γ-point phonons, permittivity and Born charges with their ground state (10 atoms, 80 k-points, 270-point k-mesh for the density and further k-points of its own for the field's response): 2.5 min on 16 vCPUs (Intel Xeon).", "pydefect, finite-size charge corrections, 11 runs: 1 to 3 s each on 4 vCPUs (AMD EPYC), summing to 21 s.", "Its runs, timed or not, include those on the perfect crystal, and the semilocal search for the defect's structures."]}}